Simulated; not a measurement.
{"formula": "Cu2CoSnSe4", "space_group": "I-4", "property": "Mössbauer parameters", "of": {"nucleus": "119Sn"}, "method": {"name": "r²SCAN", "program": "dft", "known_error": "In our tests its isomer shifts missed 27 measured ones by 0.12 mm/s on average, and its splittings were typically a quarter off, and too large for tin(II)."}, "notes": ["The parameters are for atoms at rest. Velocities are for the γ ray of 23.87 keV. The splitting has the sign of eQVzz, for the excited level's tabulated quadrupole moment Q of −132 mb (Stone, IAEA, INDC(NDS)-0833, 2021).", "The hyperfine field rests on the calculated magnetic order, leaves out its orbital and dipolar parts, and isn't given as a value. At Sb in Pd₂MnSb it was 15% too large (Phys. Rev. C 13, OSTI 7362589).", "The isomer shift is against CaSnO₃ or SnO₂, from the density at the nucleus by a straight line that is fitted to the measured shifts of 27 sites. How well it ranks similar crystals hasn't been tested.", "Spin–orbit coupling is left out, which can move the gradients at and beside Sn. In our tests it moved some heavy elements' by next to nothing, and Bi's in Bi₂Se₃ by over half.", "The gradients are those of the magnetic state, whose order, uneven filling of the orbitals or slight distortion can give a site a gradient or an asymmetry that the structure's symmetry forbids.", "The remaining notes are on the crystal's structure and ground state.", "r²SCAN can choose the wrong magnetic order, or give one to a crystal that really has none."], "caution": "The crystal's structure or ground state is in some doubt; see the notes after the results.", "values": {"sites": {"Sn": {"isomer_shift_mm_per_s": 1.98, "quadrupole_splitting_mm_per_s": 0.05, "Vzz_1e21_V_per_m2": -0.6, "asymmetry": 0.1, "Vzz_axis": "along c", "contact_hyperfine_field_T": null}}}, "structure": {"cell": {"a": 5.652, "c": 11.325}, "sites": [["Cu", "2a", 0, 0, 0], ["Cu", "2c", 0, 0.5, 0.25], ["Co", "2b", 0, 0, 0.5], ["Sn", "2d", 0, 0.5, 0.75], ["Se", "8g", 0.2354, 0.2633, 0.3824]], "relaxed_in": "r²SCAN", "starting_structure": "a calculated one from the Materials Project"}, "ground_state": {"method": "r²SCAN", "program": "dft", "energy_above_hull_meV_per_atom": 0, "magnetic_order": "antiferromagnetic"}, "notes_on_the_results": {"notes": ["At Sn the calculation gives a contact hyperfine field of size 8.2 T.", "By Löwdin's projections, Sn's valence shell holds 1.37 s and 2.02 p electrons, of which the p orbital along the axis of Vzz holds 0.68 electrons, and the two across it 0.67 each on average. These counts move charge from anions to cations, so they compare only between sites with like neighbours, and to about 0.03 electron. In our tests an imbalance of under 0.2 electron followed the gradient poorly. In a few test crystals an s electron was worth about +3.6 mm/s of shift, and a p electron −0.4.", "The remaining notes are on the crystal's structure and ground state.", "Without a U, the gap in r²SCAN of a compound with moments on an open d shell can be several times too narrow."]}, "run_times": {"this_property": ["r²SCAN single point with electric field gradients (16 atoms, 120 k-points, spin-polarised): 2.2 min on 16 vCPUs (Intel Xeon).", "r²SCAN single point (16 atoms, 120 k-points, spin-polarised): 1.7 min on 16 vCPUs (Intel Xeon).", "Together these used 63 vCPU-minutes."]}}